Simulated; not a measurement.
{"formula": "BaVS3", "space_group": "P6_3/mmc", "property": "plasma frequency and Fermi velocity", "method": {"name": "r²SCAN", "program": "The DFT code and BoltzTraP2 26.3.1", "known_error": "In our tests on 28 metals, its plasma frequencies missed the measured ones by 13% in the median and were mostly too high, most of all in the magnets Fe and FeSn, at 1.7 and 2.6 times the measured."}, "notes": ["BoltzTraP2 interpolated the bands from 216 irreducible k-points. The sums over the Fermi surface are at 300 K, without spin–orbit coupling. The plasma frequency is Drude's, unscreened. All electrons are taken to have one mean free path λ, which isn't calculated. Correlations that make electrons heavier are left out.", "These are the figures of the magnetic order that is given, and can change much with that order.", "The remaining notes are on the crystal's structure and ground state.", "A real form can lie above another if it is made at high pressure or temperature. DFT can also misrank two forms, as r²SCAN puts rutile above anatase, and hcp Co above bcc.", "Without a U, r²SCAN can turn an insulating sulfide or selenide with moments into a metal, as r²SCAN did GaV₄S₈ in our tests, though most such metals had no gap in HSE06 either.", "r²SCAN can give a metal moments that are too large, or that the real one lacks, and can choose the wrong order."], "caution": "The crystal's structure or ground state is in some doubt; see the notes after the results.", "values": {"plasma_frequency_eV": 1.7, "rms_fermi_velocity_1e5_m_per_s": 2.44, "resistivity_times_mean_free_path_1e-16_ohm_m2": 43.5, "lowest_plasma_frequency_eV": 0.93, "highest_plasma_frequency_eV": 2.64, "resistivity_times_mean_free_path_along_best_axis_1e-16_ohm_m2": 18.5, "resistivity_times_mean_free_path_along_worst_axis_1e-16_ohm_m2": 135, "spin_polarisation_of_current_percent": 95}, "structure": {"cell": {"a": 6.7, "c": 5.769}, "sites": [["Ba", "2c", "1/3", "2/3", 0.25], ["V", "2a", 0, 0, 0], ["S", "6h", 0.8374, 0.6748, 0.25]], "relaxed_in": "r²SCAN", "starting_structure": "a measured one from the Crystallography Open Database"}, "ground_state": {"method": "r²SCAN", "program": "dft", "energy_above_hull_meV_per_atom": 44, "magnetic_order": "ferromagnetic"}, "notes_on_the_results": {"notes": ["The plasma frequency is 0.93 eV in the ab plane and 2.64 along c, with a root mean square of 1.70.", "The resistivity times λ is 135 × 10⁻¹⁶ Ω m² in the ab plane and 18.5 along c, with a harmonic mean of 43.5.", "The mean plasma frequency is 1.68 eV for the majority spin and 0.26 eV for the minority spin, which add in squares. In these sums the two spins have 0.41 and 0.01 states per eV and atom, with root-mean-square velocities of 2.42 and 3.11 × 10⁵ m/s. With one relaxation time, the current's spin polarisation is 95%, in favour of the majority spin.", "The remaining notes are on the crystal's structure and ground state.", "Another structure of this formula, a measured one (COD 1008375) in space group Cmc2_1, lies 29 meV per atom below the crystal.", "The V ions lie on a symmetry axis and, by a rough count from the net moment, may have their d level partly filled. Uniform strains that split it led to no clearly lower state, but no run started from a Jahn–Teller distortion that alternates from ion to ion. So r²SCAN could have missed a gap that needs such a distortion, or an order of the orbitals or charges."]}, "run_times": {"this_property": ["r²SCAN single point with band energies, 5 runs (10 atoms, 768 k-points, spin-polarised): from 12 s (bands at 98 k-points) to 38 s (bands at 320 k-points) on 16 vCPUs (AMD EPYC), summing to 1.9 min.", "BoltzTraP2, band interpolation and Boltzmann transport, 3 runs (10 atoms, 13 bands): from 4 s (40 irreducible k-points) to 5 s (216 irreducible k-points) on 4 vCPUs (AMD EPYC), summing to 14 s.", "Together these used 31 vCPU-minutes."]}}